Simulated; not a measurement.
{"formula": "HfZrSb", "space_group": "I4/mmm", "property": "orbital make-up of the electronic states", "method": {"name": "r²SCAN, with Löwdin's projections of the states", "program": "our DFT code", "known_error": "In our tests on 61 crystals, our DFT code and VASP agreed within 0.05 eV on a centre and 1 point on a share nine times in ten, but another choice of orbitals often changes a share by 10 to 60% of itself, and typically moves a centre by 0.1 eV, or by 0.3 for an early metal's d and 0.7 for a metal's p."}, "notes": ["Our DFT code projects the states on free atoms' orbitals, made orthogonal by Löwdin's method, and our own script averages over energy, so counts and shares are approximate.", "A shell's centre is the mean energy of the middle 80% of its filled states, over all its element's atoms, and its marks are the means around their 10% and 90% points. Its count includes its share of the bonds, so a formally empty shell has one too.", "Energies are from the Fermi level, and states are counted down to −17 eV. A shell may have gaps between its marks, so its centre is a mean and needn't be a level. Weight in a distant band can pull a mark far out, and the centre too.", "Densities of states are of both spins, and are converged to about 5%, except beside narrow peaks and in dips. Those at the Fermi level are averaged over about 0.1 eV, so beside a steep edge they take in its tail.", "The rest of the states lies in shells that aren't named, such as most elements' outer s, or in no orbital, as between the atoms. Most metals' empty p shells aren't projected on, so their neighbours' counts and shares take in part of that weight.", "These states are calculated without spin–orbit coupling, which would split Hf 5d and Sb 5p."], "values": {"filled_shells": {"Hf 5d": {"electrons_per_atom": 3.1, "centre_eV": -2.19, "lower_mark_eV": -6.4, "upper_mark_eV": -0.4}, "Zr 4d": {"electrons_per_atom": 3.3, "centre_eV": -1.68, "lower_mark_eV": -4.9, "upper_mark_eV": -0.3}, "Sb 5s": {"electrons_per_atom": 1.4, "centre_eV": -10.57, "lower_mark_eV": -11.2, "upper_mark_eV": -8.9}, "Sb 5p": {"electrons_per_atom": 3.6, "centre_eV": -3.97, "lower_mark_eV": -5.6, "upper_mark_eV": -2.5}}, "states_at_the_fermi_level_per_eV_per_atom": 0.57, "mean_states_per_eV_per_atom_in_ranges_from_the_fermi_level": {"−1.5 to 0 eV": 0.86, "−0.3 to 0 eV": 0.73, "0 to 0.3 eV": 0.53, "0 to 1.5 eV": 0.59}, "shares_at_the_fermi_level_percent": {"Zr 4d": 48, "Hf 5d": 40, "Sb 5p": 5, "the rest": 6}, "states_at_the_fermi_level_per_eV_per_atom_of_its_element": {"Hf 5d": 0.7, "Zr 4d": 0.82, "Sb 5s": 0.008, "Sb 5p": 0.087}}, "structure": {"cell": {"a": 4.136, "c": 15.623}, "sites": [["Hf", "4e", 0, 0, 0.1741], ["Zr", "4c", 0, 0.5, 0], ["Sb", "4e", 0, 0, 0.359]], "relaxed_in": "r²SCAN", "starting_structure": "a calculated one from the Alexandria database"}, "ground_state": {"method": "r²SCAN", "program": "our DFT code", "energy_above_hull_meV_per_atom": 61, "magnetic_order": "none"}, "notes_on_the_results": {"notes": ["Within 1.5 eV of the Fermi level the density of states, per eV and atom and averaged over about 0.1 eV, is highest (1.28) at −1.15 eV. It stays above half of that from −1.63 to −0.08 eV, which reaches beyond those 1.5 eV. Within 1.5 eV of the Fermi level it is lowest (0.42) at +0.40 eV.", "The remaining notes are on the crystal's structure and ground state.", "Another structure of this formula, one from Alexandria in space group Pnma, lies 57 meV per atom below the crystal."]}, "run_times": {"this_property": ["Our DFT code, r²SCAN single point with density of states (6 atoms, 9×9×9 k-mesh, 17×17×17 k-mesh for the density of states): 30 s on 16 vCPUs (Intel Xeon)."]}}